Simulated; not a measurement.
{"formula": "Fr6Br3Cl2", "space_group": "C2/m", "property": "electric field gradients and quadrupole couplings", "method": {"name": "r²SCAN+rVV10", "program": "dft", "known_error": "In our tests on 74 crystals, none a known magnet or with a U, 83 quadrupole couplings lay typically 10% from the measured ones, but small ones can be far off, and in four salts with nearly degenerate d orbitals Fe's Mössbauer splittings were mostly 1.6 to 3 times too large."}, "notes": ["The gradients are for atoms at rest. Vzz is the tensor's principal value of largest size. A coupling is the size of eQVzz/h, for the isotope's tabulated quadrupole moment Q (Stone, IAEA, INDC(NDS)-0833, 2021). A site's number counts its element's sites in the structure's order.", "We haven't compared a gradient at Fr1 and Fr2 with measurement, so the known error doesn't cover it.", "The gradients are those of the magnetic state, whose order, uneven filling of the orbitals or slight distortion can give a site a gradient or an asymmetry that the structure's symmetry forbids. Where it makes a site's atoms differ, the largest is given. An NQR line leaves out the hyperfine field of that order, which would split it.", "The values leave out spin–orbit coupling.", "The remaining notes are on the crystal's structure and ground state.", "Nearly all the compounds of Fr from which the hull is built are copies of like elements' compounds, so a missing competing phase is likelier than usual.", "Without a U, r²SCAN+rVV10 can turn an insulating oxide or halide with moments into a metal.", "r²SCAN+rVV10 can give a metal moments that are too large, or that the real one lacks, and can choose the wrong order."], "caution": "The crystal's structure or ground state is in some doubt; see the notes after the results.", "values": {"sites": {"Fr1": {"Vzz_1e21_V_per_m2": 8.11, "asymmetry": 0.08}, "Fr2": {"Vzz_1e21_V_per_m2": 8.17, "asymmetry": 0.06}, "Br1": {"Vzz_1e21_V_per_m2": -0.45, "asymmetry": 0.71, "isotope": "79Br", "quadrupole_coupling_size_MHz": 3.37, "highest_NQR_line_MHz": 1.82}, "Br2": {"Vzz_1e21_V_per_m2": 0.37, "asymmetry": 0.56, "isotope": "79Br", "quadrupole_coupling_size_MHz": 2.75, "highest_NQR_line_MHz": 1.45}, "Cl": {"Vzz_1e21_V_per_m2": -0.02}}}, "structure": {"cell": {"a": 8.868, "b": 15.366, "c": 8.909, "beta": 109.37}, "sites": [["Fr", "4i", 0.2423, 0, 0.7389], ["Fr", "8j", 0.2513, 0.1687, 0.2603], ["Br", "2a", 0, 0, 0], ["Br", "4g", 0, 0.3344, 0], ["Cl", "4h", 0, 0.1669, 0.5]], "relaxed_in": "r²SCAN+rVV10", "starting_structure": "a guess, made by putting other elements into another crystal's structure, with its cell estimated from like compounds, by learned potentials and a fit to DFT's volumes"}, "ground_state": {"method": "r²SCAN+rVV10", "program": "dft", "energy_above_hull_meV_per_atom": 67, "magnetic_order": "ferromagnetic", "kind_of_order_is_decided_in_this_method": false}, "notes_on_the_results": {"notes": ["By Löwdin's projections, Cl's p orbital along the axis of Vzz holds 1.94 electrons, and the two across it 1.94 each on average. These counts move charge from anions to cations, so they compare only between sites with like neighbours, and to about 0.03 electron. In our tests an imbalance of under 0.2 electron followed the gradient poorly.", "At Fr1, Fr2, Br1 and Br2, a coarser mesh of k-points may change the gradient by up to a quarter, or by 0.04 × 10²¹ V/m² where it is small.", "At Cl the asymmetry comes out as 0.25, with Vzz at 51° to its shortest bond (to Fr), and 35Cl's coupling and highest NQR line as 0.044 and 0.022 MHz. Only Vzz is given as a value, and it shows only that the gradient is near zero, since in a metal so small a one may be mostly the k-mesh's noise.", "The remaining notes are on the crystal's structure and ground state.", "The magnetic order is undecided, since a rougher run with opposed spins, which are slight within the atomic spheres, ended near or below parallel spins and wasn't followed up."]}, "run_times": {"this_property": ["r²SCAN+rVV10 single point with electric field gradients, 2 runs (11 atoms, spin-polarised): 1.8 min (180 k-points) and 4.5 min (7×7×7 k-mesh) on 16 vCPUs (Intel Xeon).", "r²SCAN+rVV10 single point (11 atoms, 180 k-points, spin-polarised): 2.5 min on 16 vCPUs (Intel Xeon).", "Together these used 2.4 vCPU-hours."]}}